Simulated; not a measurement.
{"formula": "InGeSe", "space_group": "R-3m", "property": "point defect", "of": {"defect": "As on Se's site"}, "method": {"name": "r²SCAN+rVV10 supercell at one k-point, searched from several starting structures in PBEsol, corrected for its size, and set against HSE06's band edges", "program": "VASP 6.6.1, with our DFT code for the band edges and the permittivity, and pydefect 0.10.1 for the correction", "known_error": "Twenty-four acceptors' levels were 0.26 eV from measured ones on average, and mostly too deep; formation energies were 0.5 eV off for Schottky and Frenkel pairs, nearly all in halides, and a like calculation of neutral oxygen vacancies was 0.8 eV off."}, "notes": ["Charges from +1 to −1 were calculated, in a supercell of 48 atoms whose images lie 10.6 Å apart. There, at one mean-value k-point, away from Γ, VASP relaxed eight defect structures with PBEsol, and then, with r²SCAN+rVV10, the best at each charge that the defect held. A relaxation stops, often at its first step in the second functional, once it is predicted to gain under 4 meV more in the first or 8 meV in the second, and that gain is counted. One that runs out of steps may have up to 50 meV left. The size correction (after Kumagai and Oba) uses a static permittivity of 8.6 to 12.0 by axis, from our DFT code's perturbation theory with r²SCAN. That functional gives this crystal a direct gap of only 0.43 eV, so the permittivity is a rough one, from a coarse k-mesh that avoids the points of high symmetry.", "Only the nearest neighbours are listed, so longer bonds may be left out."], "caution": "Some of these results are doubtful; see the notes after them.", "structure": {"cell": {"a": 4.016, "c": 35.146}, "sites": [["In", "6c", 0, 0, 0.2529], ["Ge", "6c", 0, 0, 0.1784], ["Se", "6c", 0, 0, 0.3779]], "relaxed_in": "r²SCAN+rVV10", "starting_structure": "a calculated one from the Alexandria database"}, "values": {"host_band_gap_eV": 0.75, "stable_charges": [0, -1], "transition_levels": [{"charges": "0/-1", "above_valence_band_eV": 0.02, "below_conduction_band_eV": 0.72, "kind": "shallow acceptor"}], "formation_energy_with_fermi_level_at_valence_band_top_eV": {"0": 0.99, "-1": 1.01}, "formation_energy_with_fermi_level_in_mid_gap_eV": 0.64, "growth_for_these_energies": {"favours_the_defect": "most", "chemical_potentials_from_elements_at_0_K_eV": {"As": -0.14, "Se": -0.73}, "in_equilibrium_with": ["the phases into which the crystal would decompose, in its place", "solid InSe from the Materials Project", "solid InAs from the Materials Project"]}}, "ground_state": {"method": "r²SCAN+rVV10", "program": "our DFT code", "energy_above_hull_meV_per_atom": 6, "magnetic_order": "none"}, "notes_on_the_results": {"notes": ["Aligned by the mean electrostatic potential, HSE06's valence-band top lies 0.15 eV below r²SCAN+rVV10's, and its conduction-band bottom 0.19 eV above r²SCAN+rVV10's, whose gap is 0.41 eV with the supercell's settings. Unless it is said below, a deep level stays put while those edges move, so its depth changes by that edge's shift.", "The level (0/−1) is shallow: no deeper state of its hole was found by a search that began in PBEsol, and a hydrogen-like model with a calculated band mass of 0.2 free-electron masses binds it by roughly 0.023 eV.", "At a charge of −1, it has 3 In at 2.60 Å, where Se had 3 In at 2.64 Å.", "These energies put the crystal 6 meV per atom above its competing phases of other formulas, which is within the functional's error, so it is taken as level with them, which narrows the chemical potentials' range or fixes them.", "With the Fermi level at the valence-band top, the formation energy is 1.69 eV at a charge of +1. By these runs that charge is never stable, and in a larger cell the defect may not keep it.", "The remaining notes are on the crystal's structure and ground state.", "In r²SCAN+rVV10, a gap as narrow as this crystal's is often half the real one, or less."]}, "run_times": {"this_property": ["Our DFT code, r²SCAN single point, 2 runs (6 atoms): 4 s (100 k-points) and 13 s (338 k-points) on 4 vCPUs.", "Our DFT code, r²SCAN single point with band energies, 3 runs (6 atoms): from 6 s (98 k-points, bands at 4 k-points) to 8 s (169 k-points, bands at 88 k-points) on 4 vCPUs, summing to 21 s.", "Our DFT code, HSE06 single point (6 atoms, 98 k-points): 21 s on 16 vCPUs (AMD EPYC).", "Our DFT code, r²SCAN DFPT permittivity and Born charges with their ground state (6 atoms, 64 k-points): 5.1 min on 4 vCPUs (AMD EPYC).", "Our DFT code, r²SCAN DFPT Γ-point phonons with their ground state (6 atoms, 64 k-points): 9.5 min on 4 vCPUs (AMD EPYC).", "pydefect, finite-size charge corrections, 8 runs: 2 to 3 s each on 4 vCPUs (Intel Xeon), summing to 18 s.", "Its runs, timed or not, include those on the perfect crystal, and any on an element, but not those behind its hull of competing phases."]}}